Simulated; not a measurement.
{"formula": "MgZn7O8", "space_group": "Cm", "property": "point defect", "of": {"defect": "interstitial H"}, "method": {"name": "DD-RSH-CAM supercell at one k-point, with the atoms held where r²SCAN left them after a search in PBEsol, and corrected for its size", "program": "VASP 6.6.1, with our DFT code for the band gap and the permittivities, and pydefect 0.10.1 for the correction", "known_error": "Hydrogen's levels were 0.13 eV from measured ones on average in eight semiconductors."}, "notes": ["Charges from +1 to −1 were calculated, in a supercell of 64 atoms whose images lie 10.0 Å apart. There, at one mean-value k-point, away from Γ, VASP relaxed twelve defect structures with PBEsol, and then, with r²SCAN, the best at each charge that the defect held. A relaxation stops, often at its first step in the second functional, once it is predicted to gain under 4 meV more in the first or 8 meV in the second, and that gain is counted. One that runs out of steps may have up to 50 meV left. The size correction (after Kumagai and Oba) uses a static permittivity of 8.2 to 9.1 by axis.", "VASP then ran DD-RSH-CAM on four of the defect's structures and on the perfect cell, with the atoms held. Those are the states that were stable in r²SCAN or might become so, and the hybrid hasn't tested any other charge. The valence-band top is the perfect cell's highest level, moved by r²SCAN's step from its k-point to the true top, and the gap of 4.4 eV is DD-RSH-CAM's by our DFT code. DD-RSH-CAM's share of exact exchange falls from 100% at short range to 25% at long range, which is the inverse of the crystal's electronic permittivity, and is half way between at 0.3 Å.", "Only its likeliest places were calculated, so a lower one may have been missed. Only the nearest neighbours are listed, so longer bonds may be left out.", "The remaining notes are on the crystal's structure and ground state.", "The gap of an oxide of Zn, Cd, In or tetravalent Sn in r²SCAN is often half the real one."], "caution": "Some of these results are doubtful; see the notes after them.", "structure": {"cell": {"a": 10.398, "b": 6.478, "c": 7.649, "beta": 132.82}, "sites": [["Mg", "2a", 0, 0, 0], ["Zn", "2a", 0.0854, 0, 0.6678], ["Zn", "2a", 0.5023, 0, 0.0019], ["Zn", "2a", 0.5832, 0, 0.6656], ["Zn", "4b", 0.2499, 0.2514, 0.4994], ["Zn", "4b", 0.3349, 0.2482, 0.167], ["O", "2a", 0.1894, 0, 0.9999], ["O", "2a", 0.2754, 0, 0.6672], ["O", "2a", 0.6926, 0, 0.0006], ["O", "2a", 0.775, 0, 0.6682], ["O", "4b", 0.0245, 0.2493, 0.166], ["O", "4b", 0.441, 0.2505, 0.5001]], "relaxed_in": "r²SCAN", "starting_structure": "an ordered model of a disordered alloy, made by putting other elements into a structure from the Materials Project or the Crystallography Open Database and relaxing it with the learned potential PET-OMat"}, "values": {"host_band_gap_eV": 4.37, "stable_charges": [1, 0], "transition_levels": [{"charges": "+1/0", "above_valence_band_eV": 4.33, "below_conduction_band_eV": 0.04, "kind": "shallow donor"}]}, "ground_state": {"method": "r²SCAN", "program": "our DFT code", "energy_above_hull_meV_per_atom": 12, "magnetic_order": "none"}, "notes_on_the_results": {"notes": ["As the Fermi level rises through the gap, the defect's charge goes from +1 to 0. (+1/0) is shallow: no deeper state of its electron was found, and a hydrogen-like model with a calculated band mass of 0.23 free-electron masses binds it by roughly 0.044 eV. No negative state was found to be stable in the gap (though the crossing (+1/−1) lies only 0.16 eV inside the conduction band).", "Counting from the valence-band top, the study from r²SCAN's energies, in HSE06's gap of 2.8 eV, has (+1/0) shallow, about 0.044 eV from the conduction-band bottom by a hydrogen-like model.", "At a charge of +1, it has 1 O at 0.96 Å, and one Zn atom has moved 0.8 Å away from it.", "These further numbers aren't settled. Another state at a charge of 0 isn't counted, since some of the charge is in a band. If it is counted, then by DD-RSH-CAM's own states, at +1, 0 and −1, (+1/0) lies 0.15 eV inside the conduction band. The energy of so spread an electron depends on the cell. At its one k-point, the perfect crystal's lowest empty level lies 0.94 eV above the conduction-band bottom, and the electron gains up to 0.48 eV by exchange with itself.", "A shallow level's depth isn't the hybrid's own, since the model takes its mass and permittivity from the study in r²SCAN. In our tests on nine oxides of Zn, Cd or main-group metals, DD-RSH-CAM's gap was always wider than the measured one, by 0.7 eV on average. So this gap may be too wide, and levels may lie nearer one edge or both than is given."]}, "run_times": {"this_property": ["Our DFT code, r²SCAN DFPT permittivity and Born charges with their ground state (16 atoms, 96 k-points, 336-point k-mesh for the density and further k-points of its own for the field's response): 5.1 min on 4 vCPUs (AMD EPYC).", "Our DFT code, RPA@r²SCAN dielectric matrix at one q-point with its ground state (16 atoms, 3 k-points, 788 empty bands, 150 eV screening cutoff): 14 s on 16 vCPUs (AMD EPYC).", "Our DFT code, DD-RSH-CAM single point (16 atoms, 45 k-points): 69 s on 16 vCPUs (AMD EPYC).", "Our DFT code, r²SCAN single point (16 atoms, 45 k-points): 9 s on 4 vCPUs (AMD EPYC 9R45).", "Our DFT code, HSE06 single point (16 atoms, 45 k-points): 49 s on 16 vCPUs (Intel Xeon 6975P-C).", "Our DFT code, r²SCAN single point with band energies (16 atoms, 100 k-points, bands at 4 k-points): 26 s on 4 vCPUs (Intel Xeon 6975P-C).", "Our DFT code, r²SCAN DFPT Γ-point phonons, permittivity and Born charges with their ground state (16 atoms, 96 k-points, 336-point k-mesh for the density and further k-points of its own for the field's response): 19 min on 4 vCPUs (Intel Xeon Platinum 8488C).", "pydefect, finite-size charge corrections, 14 runs: 2 to 3 s each on 4 vCPUs, summing to 37 s.", "Its runs, timed or not, include those on the perfect crystal, and the semilocal search for the defect's structures."]}}